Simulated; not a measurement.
{"formula": "Fe2TiSn", "space_group": "Fm-3m", "property": "altermagnetism and spin splitting", "method": {"name": "r²SCAN", "program": "dft", "known_error": "Its classing of a given order agreed with a second analysis for all 137 antiferromagnets in our tests, so it is as sure as the calculated order and structure."}, "notes": ["The values leave out spin–orbit coupling.", "The remaining notes are on the crystal's structure and ground state.", "r²SCAN puts the magnetic metals Cr, Fe and Co too low in energy beside many of their compounds, so one that has been made can seem unstable, most of all where that element is among its competing phases.", "r²SCAN can give a metal moments that are too large, or that the real one lacks, and can choose the wrong order."], "caution": "The crystal's structure or ground state is in some doubt; see the notes after the results.", "values": {"is_altermagnet": false, "largest_spin_moment_within_a_sphere_μB": 2.19}, "structure": {"cell": {"a": 6.133}, "sites": [["Fe", "8c", 0.25, 0.25, 0.25], ["Ti", "4a", 0, 0, 0], ["Sn", "4b", 0.5, 0.5, 0.5]], "relaxed_in": "r²SCAN", "starting_structure": "a measured one from the Crystallography Open Database"}, "ground_state": {"method": "r²SCAN", "program": "dft", "energy_above_hull_meV_per_atom": 69, "magnetic_order": "antiferromagnetic"}, "notes_on_the_results": {"notes": ["In the calculated order, spins are opposed in 1/3 of the Fe–Fe pairs at 3.07 Å and in 2/3 at 4.34 Å. The real crystal's pattern can be another.", "It isn't an altermagnet, since a translation takes one spin's atoms to the other's, which makes the two spins' bands the same at every k-point. None of the orders that were searched is one.", "The remaining notes are on the crystal's structure and ground state.", "In its magnetic order, a distortion strains the crystal by up to 1.1%, which is averaged out in the structure that is given."]}}